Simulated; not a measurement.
{"formula": "ScPt3Zn2", "space_group": "P-3m1", "property": "relaxed structure and formation energy", "method": {"name": "r²SCAN", "program": "our DFT code", "known_error": "On alloys and other crystals with few anions or none in our tests, it missed measured formation enthalpies by 0.05 eV per atom and volumes by 1.5% on average. Its competing phases and elements may have used any of our builds. Put on one zero, their energies agreed within 0.13 meV per atom in nine of ten, but about one magnetic run in fifty ended in another state."}, "notes": ["A learned potential took the relaxation's first steps, and DFT finished it. No distortion of lower symmetry was looked for, except any that an order of spins or orbitals brings, so the crystal may be unstable against one.", "The values with spin–orbit coupling rest on a further run, with no atom moved. All the others leave it out. In our tests on six compounds, our DFT code and VASP differed by 0.01 eV per atom on average in the coupling's effect on the formation energy.", "The hull is built from a list of measured and predicted phases of these elements, in the same method. Most of those were relaxed by a learned potential and then loosely by DFT, which in a few left the potential's cell as it was.", "In our tests the cohesive energies of 22 transition metals missed by 0.4 eV per atom on average, and a compound carries its elements' errors in proportion.", "The states at the Fermi level are averaged over about 0.1 eV.", "A label such as Pt1 counts that element's sites, in the structure's order.", "The formation energy is relative to hcp Sc (ferromagnetic in r²SCAN, unlike the real metal; the moments lower that metal by about 40 meV per Sc atom), fcc Pt and hcp Zn.", "Our list of phases has no other structure of this formula, so none was compared."], "caution": "Some of these results are doubtful; see the notes after them.", "structure": {"cell": {"a": 4.419, "c": 10.851}, "sites": [["Sc", "2d", "1/3", "2/3", 0.1714], ["Pt", "2c", 0, 0, 0.2634], ["Pt", "2d", "1/3", "2/3", 0.4233], ["Pt", "2d", "1/3", "2/3", 0.9177], ["Zn", "1a", 0, 0, 0], ["Zn", "1b", 0, 0, 0.5], ["Zn", "2d", "1/3", "2/3", 0.6663]], "relaxed_in": "r²SCAN", "before_relaxation": {"source": "a calculated one from the Alexandria database", "space_group": "P-3m1", "cell": {"a": 4.459, "c": 10.951}, "sites": [["Sc", "2d", "1/3", "2/3", 0.1708], ["Pt", "2c", 0, 0, 0.2616], ["Pt", "2d", "1/3", "2/3", 0.4231], ["Pt", "2d", "1/3", "2/3", 0.9169], ["Zn", "1a", 0, 0, 0], ["Zn", "1b", 0, 0, 0.5], ["Zn", "2d", "1/3", "2/3", 0.667]]}}, "values": {"formation_energy_eV_per_atom": -0.843, "energy_above_hull_meV_per_atom": 76, "cohesive_energy_eV_per_atom": 4.85, "band_gap_eV": 0.0, "states_at_fermi_level_per_eV_per_atom": 0.46, "unenhanced_sommerfeld_coefficient_mJ_per_K2_per_mol_of_atoms": 1.09, "density_g_per_cm3": 13.77, "volume_Å3_per_atom": 15.29, "magnetic_order": "none", "formation_energy_with_spin_orbit_eV_per_atom": -0.808, "band_gap_with_spin_orbit_eV": 0.0, "states_at_fermi_level_with_spin_orbit_per_eV_per_atom": 0.48, "dimensions_of_bonding": 3, "is_polar": false, "nearest_neighbours_Å": {"Pt–Zn": 2.57, "Sc–Pt": 2.73}, "neighbours": {"Sc": "8 Pt (4 at 2.73, 3 at 2.74 and 1 at 2.75 Å) and 6 Zn (3 at 3.10 and 3 at 3.16 Å)", "Pt1": "5 Zn (1 at 2.57, 3 at 2.66 and 1 at 2.86 Å), 3 Sc at 2.74 Å and 3 Pt at 3.09 Å", "Pt2": "7 Zn (1 at 2.64, 3 at 2.68 and 3 at 2.73 Å), 1 Sc at 2.73 Å and 6 Pt (3 at 3.05 and 3 at 3.09 Å)", "Pt3": "4 Zn (3 at 2.70 and 1 at 2.73 Å), 4 Sc (3 at 2.73 and 1 at 2.75 Å) and 3 Pt at 3.11 Å", "Zn1": "8 Pt (6 at 2.70 and 2 at 2.86 Å) and 6 Sc at 3.16 Å", "Zn2": "8 Pt (2 at 2.57 and 6 at 2.68 Å) and 6 Zn at 3.12 Å", "Zn3": "8 Pt (1 at 2.64, 3 at 2.66 and 4 at 2.73 Å), 3 Sc at 3.10 Å and 3 Zn at 3.12 Å"}, "lowest_mixture_of_other_formulas": [{"formula": "ScPt4Zn3", "space_group": "I4/mmm", "share_of_atoms": 0.667, "formation_energy_eV_per_atom": -0.854, "structure_is_by_analogy": true}, {"formula": "ScPt2Zn", "space_group": "I4/mmm", "share_of_atoms": 0.333, "formation_energy_eV_per_atom": -1.048, "structure_is_from": "OQMD"}], "energy_above_that_mixture_meV_per_atom": 76}, "notes_on_the_results": {"notes": ["In a separate calculation of its elastic constants at 0 K, a strain lowered the structure's energy, so it came out mechanically unstable. These values are for it undistorted.", "No lower state came from starting with parallel spins."]}, "run_times": {"relaxation_and_ground_state": ["The learned potential PET-MAD, first guess at the structure, which DFT may not use (12 atoms): 13 s on 4 vCPUs (AMD EPYC).", "Our DFT code, r²SCAN single point, 5 runs (12 atoms): from 10 s (243 k-points, light settings) to 28 s (243 k-points, spin-polarised, light settings) on 4 vCPUs (Intel Xeon), summing to 1.7 min.", "Our DFT code, r²SCAN relaxation (12 atoms, 243 k-points, 5 steps): 23 s on 16 vCPUs (Intel Xeon).", "Our DFT code, r²SCAN single point with band energies (12 atoms, 243 k-points, bands at 139 k-points): 15 s on 16 vCPUs (Intel Xeon).", "Our DFT code, r²SCAN single point with density of states (12 atoms, 144 k-points, 1,152-point k-mesh for the density of states): 15 s on 16 vCPUs (Intel Xeon).", "Our DFT code, r²SCAN+SOC single point with density of states (12 atoms, 144 k-points, 1,152-point k-mesh for the density of states): 33 s on 16 vCPUs (Intel Xeon).", "Together these used 31 vCPU-minutes."]}}